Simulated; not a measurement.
{"formula": "FeZr2F11", "space_group": "Ibam", "property": "refractive index and optical absorption", "method": {"name": "r²SCAN+U by independent particles, moved to HSE06's gap, without excitons, local fields, phonons or spin–orbit coupling", "program": "dft", "known_error": "We have no test on magnets, and in our tests on 54 other crystals with direct gaps over 1.2 eV, it missed the refractive index measured below the gap by 3% on average."}, "notes": ["In a magnet one shift for all transitions is crude, and those within an ion's own shell, which colour many such crystals, are missing.", "The onsets share the error of HSE06's gap. In our tests on 44 magnetic insulators of 3d metals, HSE06 missed the measured gap, mostly an edge of absorption, by 0.7 eV on average, and was usually too wide.", "The remaining notes are on the crystal's structure and ground state.", "In our tests on five chlorides and bromides, the gap in r²SCAN with a U was up to 1.5 eV too narrow. We have tested no fluoride, whose gap may be several eV too narrow.", "r²SCAN+U can choose the wrong magnetic order, or give one to a crystal that really has none."], "values": {"refractive_index_at_long_wavelengths": 1.55, "electronic_permittivity": 2.41, "refractive_index_at_589_nm": 1.57, "refractive_index_at_589_nm_by_polarisation": {"along a": 1.55, "along b": 1.58, "along c": 1.58}, "birefringence_at_long_wavelengths": 0.03, "birefringence_at_589_nm": 0.033, "abbe_number": 50, "onset_of_direct_absorption_at_1_per_μm_eV": 5.16, "onset_above_band_gap_eV": 0.03, "onset_of_direct_absorption_at_10_per_μm_eV": 5.74, "direct_absorption_at_589_nm_per_μm": 0, "efficiency_of_an_ideal_solar_cell_0.5_μm_thick_by_direct_absorption_percent": 0.0}, "structure": {"cell": {"a": 7.813, "b": 9.629, "c": 10.128}, "sites": [["Fe", "4a", 0, 0, 0.25], ["Zr", "8j", 0.1264, 0.311, 0], ["F", "4d", 0.5, 0, 0], ["F", "8j", 0.1369, 0.7155, 0], ["F", "16k", 0.0801, 0.137, 0.131], ["F", "16k", 0.2354, 0.3995, 0.1527]], "relaxed_in": "r²SCAN+U (U = 2.5 eV on Fe)", "starting_structure": "a calculated one from the Alexandria database"}, "ground_state": {"method": "r²SCAN+U", "program": "dft", "energy_above_hull_meV_per_atom": 102, "magnetic_order": "antiferromagnetic"}, "notes_on_the_results": {"notes": ["Every transition is moved up by 1.50 eV, which makes the least direct gap 5.13 eV, as in HSE06. That is also its band gap.", "The transition across r²SCAN+U's least direct gap is weak: its Kane energy 2|p|²/m is 0.02 eV, as a mean over polarisations (0.00 along a, 0.07 along b and 0.00 along c). That is summed over the 2 transitions within about 0.03 eV of the lowest. No transition at that point up to 3.0 eV higher has a mean Kane energy of 1 eV.", "Some polarisation reaches 1 per μm at 5.13 eV, and at 5.28 eV all of them do, a spread of 0.15 eV. By axis, it is first reached at 5.28 eV along a, 5.13 eV along b and 5.17 eV along c. In between, the strongest absorption falls back to 1.8 per μm, at 5.19 eV.", "Up to 12 eV, the mean ε₂, smoothed by 0.1 eV, has peaks of 1.2 at 6.2 eV, 0.48 at 7.8 eV and 2.5 at 9.6 eV."]}, "run_times": {"this_property": ["HSE06 single point with band energies (56 atoms, 8 k-points, bands at 6 k-points, spin-polarised): 82 s on 32 vCPUs (Intel Xeon).", "r²SCAN+U single point with independent-particle optics (56 atoms, 48 k-points, 12-point k-mesh for the optics, 458 bands, k·p interpolation between the k-points, spin-polarised): 2.9 min on 16 vCPUs (AMD EPYC).", "r²SCAN+U single point with independent-particle optics (56 atoms, 48 k-points, 1 k-point for the optics, 155 empty bands, spin-polarised): 2.9 min on 16 vCPUs (AMD EPYC).", "Together these used 2.3 vCPU-hours."]}}